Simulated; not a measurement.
{"formula": "Pd8GeSb2", "space_group": "C2/m", "property": "plasma frequency and Fermi velocity", "method": {"name": "r²SCAN", "program": "The DFT code and BoltzTraP2 26.3.1", "known_error": "In our tests on 28 metals, its plasma frequencies missed the measured ones by 13% in the median and were mostly too high, most of all in the magnets Fe and FeSn, at 1.7 and 2.6 times the measured."}, "notes": ["BoltzTraP2 interpolated the bands from 814 irreducible k-points. The sums over the Fermi surface are at 300 K, without spin–orbit coupling. The plasma frequency is Drude's, unscreened. All electrons are taken to have one mean free path λ, which isn't calculated. Correlations that make electrons heavier are left out."], "structure": {"cell": {"a": 14.406, "b": 4.286, "c": 6.312, "beta": 112.32}, "sites": [["Pd", "4i", 0.09, 0, 0.4298], ["Pd", "4i", 0.1636, 0, 0.9395], ["Pd", "4i", 0.3104, 0, 0.7307], ["Pd", "4i", 0.4758, 0, 0.1957], ["Ge", "2a", 0, 0, 0], ["Sb", "4i", 0.3236, 0, 0.3257]], "relaxed_in": "r²SCAN", "starting_structure": "a calculated one from the Alexandria database"}, "values": {"plasma_frequency_eV": 4.43, "rms_fermi_velocity_1e5_m_per_s": 5.82, "resistivity_times_mean_free_path_1e-16_ohm_m2": 15.7, "lowest_plasma_frequency_eV": 3.45, "highest_plasma_frequency_eV": 4.95, "resistivity_times_mean_free_path_along_best_axis_1e-16_ohm_m2": 13.8, "resistivity_times_mean_free_path_along_worst_axis_1e-16_ohm_m2": 22.0}, "ground_state": {"method": "r²SCAN", "program": "dft", "energy_above_hull_meV_per_atom": 31, "magnetic_order": "none"}, "notes_on_the_results": {"notes": ["The plasma frequency is 4.95 eV along b, 4.73 along c and 3.45 normal to the bc plane, with a root mean square of 4.43. On their own k-mesh, these sums have 0.36 states per eV and atom at the Fermi level.", "The resistivity times λ is 22.0 × 10⁻¹⁶ Ω m² at 4° from the normal to the bc plane and 13.8 across that direction, with a harmonic mean of 15.7."]}, "run_times": {"this_property": ["r²SCAN single point with band energies, 5 runs (11 atoms, 243 k-points): from 14 s (bands at 121 k-points) to 32 s (bands at 814 k-points) on 16 vCPUs (AMD EPYC), summing to 2.0 min.", "BoltzTraP2, band interpolation and Boltzmann transport, 3 runs (11 atoms, 6 bands): from 9 s (121 irreducible k-points) to 12 s (814 irreducible k-points) on 4 vCPUs (AMD EPYC), summing to 32 s.", "Together these used 34 vCPU-minutes."]}}